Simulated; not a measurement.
{"formula": "AgZn5Al4", "space_group": "C2/m", "property": "optical response and colour of a metal", "method": {"name": "r²SCAN", "program": "dft", "known_error": "In our tests on 21 metals, its reflectance near 633 nm missed the measured one by 4 percentage points in the median, but by 19 to 28 in copper, TiN and AuAl₂, and in an earlier test by 38 in VN."}, "notes": ["The spectrum is that of independent particles, without local fields or spin–orbit coupling. The free electrons' damping isn't calculated, but taken as 0.1 eV. The transitions between bands are smeared by 0.1 eV, and their lifetimes, which would smooth peaks and dips, are left out.", "A reflectance is a flat surface's at normal incidence, and the colour is that of its mirror reflection in daylight. They and ε are means over polarisations. The film is free-standing and has that mean ε, and the sunlight is AM1.5G. The sphere is far smaller than the wavelength, and a value for a range is a mean over photon energy. The dip is the lowest clear local minimum from 390 to 750 nm, and its place is only rough.", "The lowest plasmon is taken as the first energy at which ε₁ rises through zero with an ε₂ under 2, or under 5 if that zero is sharp. The strongest peak of energy loss can lie far higher. Over 8 eV ε₁ often grazes zero, so the plasmon can be many eV wide, and another zero could have counted. Its energy hasn't been tested against measurement."], "values": {"unscreened_plasma_energy_of_free_electrons_eV": 8.96, "least_unscreened_plasma_energy_over_polarisations_eV": 8.19, "polarisation_of_plasmon_and_onset": "in the direction in which the crystal conducts best", "lowest_plasmon_eV": 13.82, "interband_onset_eV": null, "reflectance_percent": {"450 nm": 78, "550 nm": 78, "633 nm": 82, "650 nm": 83}, "permittivity_at_633_nm": {"ε1": -28, "ε2": 19}, "dip_in_reflectance": {"wavelength_nm": 470, "reflectance_percent": 77}, "interband_ε2": {"0.5 eV": 150, "0.75 eV": 82, "1 eV": 51, "1.25 eV": 37, "1.5 eV": 22, "2 eV": 18, "3 eV": 13, "5 eV": 2.0}, "plasmonic_quality_−ε1/ε2_at_633_nm": 1.5, "colour_CIELAB": {"L*": 91, "a*": 2, "b*": 0, "C*": 2}, "sunlight_absorbed_by_an_opaque_piece_percent": 14, "daylight_through_a_10_nm_film_percent": 15, "width_of_hyperbolic_range_eV": 0.0, "absorption_of_a_small_sphere_in_water_um2_per_um3": {"400 to 700 nm": 6.8, "700 to 1350 nm": 1.1}, "mean_interband_ε2_from_800_to_2500_nm": 60}, "structure": {"cell": {"a": 14.505, "b": 2.865, "c": 7.858, "beta": 109.44}, "sites": [["Ag", "2a", 0, 0, 0], ["Zn", "2c", 0, 0, 0.5], ["Zn", "4i", 0.2002, 0, 0.6011], ["Zn", "4i", 0.3998, 0, 0.2062], ["Al", "4i", 0.2016, 0, 0.1002], ["Al", "4i", 0.399, 0, 0.6938]], "relaxed_in": "r²SCAN", "starting_structure": "a calculated one from the Alexandria database"}, "ground_state": {"method": "r²SCAN", "program": "dft", "energy_above_hull_meV_per_atom": 46, "magnetic_order": "none"}, "notes_on_the_results": {"notes": ["The free electrons' plasma energy is 8.96 eV (9.4 at 30° from c, 9.2 along b and 8.2 at 49° from a). The plasmon is given for light polarised in the direction in which the crystal conducts best. With the transitions between bands, the lowest plasmon lies at 13.82 eV, where that polarisation's ε₁ rises through zero and ε₂, with the free electrons' part, is 0.61.", "For light polarised in the direction in which the crystal conducts best, the ε₂ of the transitions between bands is already over 1 at 0.3 eV, the lowest energy that is looked at, so no onset is given. A clear window, in which it stays under 1 just above the plasmon, is looked for only where the plasmon lies under 5 eV.", "At 633 nm, depending on the polarisation, the reflectance runs from 78 to 85%, a contrast of 8 points by the unrounded values.", "The absorption of a small sphere of it in water has no strong, clear peak between 0.5 and 5 eV, but rises to 61 μm² per μm³ by 5 eV. The sphere's plasmon needs ε₁ near −3.5 and a small ε₂."]}, "run_times": {"this_property": ["r²SCAN single point with independent-particle optics (10 atoms, 405 k-points, 94 bands, k·p interpolation between the k-points): 43 s on 16 vCPUs (AMD EPYC)."]}}